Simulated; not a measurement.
{"formula": "Na2TlLaCl6", "space_group": "R3", "property": "relaxed structure and formation energy", "method": {"name": "r²SCAN+rVV10", "program": "our DFT code"}, "notes": ["A learned potential took the relaxation's first steps, and DFT finished it. No distortion of lower symmetry was looked for, except any that an order of spins or orbitals brings, so the crystal may be unstable against one.", "The values with spin–orbit coupling rest on a further run, with no atom moved. All the others leave it out. In our tests on six compounds, our DFT code and VASP differed by 0.01 eV per atom on average in the coupling's effect on the formation energy.", "The hull is built from a list of measured and predicted phases of these elements, in the same method. Most of those were relaxed by a learned potential and then loosely by DFT, which in a few left the potential's cell as it was.", "Without spin–orbit coupling, which lowers free atoms of Tl, Pb, Bi and Po, the cohesive energy is too high.", "A label such as Na1 counts that element's sites, in the structure's order.", "Our list of phases has no other structure of this formula, so none was compared.", "Without spin–orbit coupling, the gap in r²SCAN+rVV10 of a halide of Tl or Pb is typically about 10% too narrow.", "With spin–orbit coupling a gap in r²SCAN+rVV10 is usually too narrow, so it needn't be nearer the real one than the gap without."], "values": {"formation_energy_eV_per_atom": -2.189, "energy_above_hull_meV_per_atom": 71, "cohesive_energy_eV_per_atom": 3.86, "band_gap_eV": 4.29, "gap_is_direct": true, "least_direct_gap_eV": 4.29, "density_g_per_cm3": 3.5, "volume_Å3_per_atom": 28.6, "magnetic_order": "none", "formation_energy_with_spin_orbit_eV_per_atom": -2.171, "band_gap_with_spin_orbit_eV": 4.17, "least_direct_gap_with_spin_orbit_eV": 4.17, "dimensions_of_bonding": 3, "is_polar": true, "nearest_neighbours_Å": {"Na–Cl": 2.72, "La–Cl": 2.8, "Tl–Cl": 3.1}, "neighbours": {"Na1": "6 Cl (3 at 2.72 and 3 at 2.81 Å) [NaCl₆ octahedron, angles 82 to 96°]", "Na2": "6 Cl (3 at 2.75 and 3 at 2.83 Å) [NaCl₆ octahedron, angles 79 to 99°]", "Tl": "6 Cl (3 at 3.10 and 3 at 3.30 Å) [TlCl₆ octahedron, angles 74 to 113°]", "La": "6 Cl (3 at 2.80 and 3 at 2.81 Å) [LaCl₆ octahedron, angles 79 to 103°]", "Cl1": "2 Na at 2.75 and 2.81 Å, 1 La at 2.80 Å and 1 Tl at 3.30 Å", "Cl2": "2 Na at 2.72 and 2.83 Å, 1 La at 2.81 Å and 1 Tl at 3.10 Å"}, "shortest_distances_of_other_pairs_Å": {"Na–La": 3.83}, "lowest_mixture_of_other_formulas": [{"formula": "TlLaCl4", "space_group": "Pnma", "share_of_atoms": 0.6, "formation_energy_eV_per_atom": -2.336, "structure_is_from": "Alexandria"}, {"formula": "NaCl", "space_group": "Fm-3m", "share_of_atoms": 0.4, "formation_energy_eV_per_atom": -2.147, "structure_is_from": "the Materials Project"}], "energy_above_that_mixture_meV_per_atom": 71}, "structure": {"cell": {"a": 7.224, "c": 18.984}, "sites": [["Na", "3a", 0, 0, 0], ["Na", "3a", 0, 0, 0.488], ["Tl", "3a", 0, 0, 0.2116], ["La", "3a", 0, 0, 0.6897], ["Cl", "9b", 0.0124, 0.3559, 0.753], ["Cl", "9b", 0.0183, 0.5967, 0.2563]], "relaxed_in": "r²SCAN+rVV10", "before_relaxation": {"source": "a calculated one from the Alexandria database", "space_group": "R3", "cell": {"a": 7.362, "c": 19.844}, "sites": [["Na", "3a", 0, 0, 0], ["Na", "3a", 0, 0, 0.4892], ["Tl", "3a", 0, 0, 0.2051], ["La", "3a", 0, 0, 0.6884], ["Cl", "9b", 0.0115, 0.3438, 0.7535], ["Cl", "9b", 0.0248, 0.6118, 0.2608]]}}, "notes_on_the_results": {"notes": ["Through its 6 Cl, Na1 shares a face with 1 Tl, edges with 3 La, and corners with 6 Na (Na–Cl–Na 133 to 152°) and 3 Tl. Through its 6 Cl, Na2 shares a face with 1 La, edges with 3 Tl, and corners with 6 Na (Na–Cl–Na 133 to 152°) and 3 La. Through its 6 Cl, Tl shares a face with 1 Na, edges with 3 Na, and corners with 3 Na and 6 La. Through its 6 Cl, La shares a face with 1 Na, edges with 3 Na, and corners with 3 Na and 6 Tl.", "The formation energy is relative to bcc Na, hcp Tl, double hcp La and Cl₂ molecules.", "No moments survive from a start with parallel spins.", "The band gap is direct, at the zone-boundary point k = (0, 0, 1.5). The conduction bands are as low at the zone-boundary point k = (0.5, 0, 0.5), to within 0.01 eV. Here k is in the reciprocal axes of the conventional cell."], "on_the_method": {"known_error": "On compounds with a large volume per atom in our tests, it missed measured formation enthalpies by 0.06 eV per atom and volumes by 1.7% on average. Its competing phases and elements may have used any of our builds. Put on one zero, their energies agreed within 0.13 meV per atom in nine of ten, but about one magnetic run in fifty ended in another state."}}, "run_times": {"relaxation_and_ground_state": ["The learned potential PET-MAD, first guess at the structure, which DFT may not use (10 atoms): 9 s on 4 vCPUs (Intel Xeon).", "Our DFT code, r²SCAN+rVV10 single point, 2 runs (10 atoms): 12 s (50 k-points, spin-polarised) and 13 s (3×3×3 k-mesh) on 4 vCPUs.", "Our DFT code, r²SCAN+rVV10 relaxation, 2 runs (10 atoms): 13 s (5×5×5 k-mesh, 2 steps) and 15 s (50 k-points, 8 steps) on 16 vCPUs (Intel Xeon).", "Our DFT code, r²SCAN+rVV10 single point with band energies (10 atoms, 50 k-points, bands at 42 k-points): 12 s on 16 vCPUs (Intel Xeon).", "Our DFT code, r²SCAN+rVV10 single point with band energies (10 atoms, 50 k-points, bands at 10 k-points): 25 s on 4 vCPUs (Intel Xeon).", "Our DFT code, r²SCAN+rVV10+SOC single point with band energies, 2 runs (10 atoms, 3×3×3 k-mesh): 10 s (bands at 10 k-points) and 10 s (with a search for the band edges over many further k-points) on 16 vCPUs (Intel Xeon).", "Together these used 20 vCPU-minutes."]}}